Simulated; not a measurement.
{"formula": "Rb2TcCl6", "space_group": "I4/mmm", "property": "magnetic ordering temperature, exchange couplings and magnons", "method": {"name": "r²SCAN+rVV10 fit to collinear orders' energies, with a classical Monte Carlo", "program": "The DFT code and UppASD 6.0.2", "known_error": "On insulators in our tests, it came within a quarter of the measured ordering temperature for 8 of 17, and was mostly too high."}, "notes": ["The couplings are from the energies of collinear orders, with the relaxed crystal held. 10 runs were made, in cells of up to 36 atoms. The k-meshes have 12 to 36 points.", "The magnons are from linear spin-wave theory without anisotropy.", "The Curie–Weiss temperature is much rougher than an ordering temperature, and can have the wrong sign where couplings compete.", "A coupling's neighbours are the number of such pairs that an atom of its first site has, on average.", "With the same couplings, quantum spins S would have mean-field and Curie–Weiss temperatures (S + 1)/S times as large as these classical ones.", "The remaining notes are on the crystal's structure and ground state.", "Without a U, the gap in r²SCAN+rVV10 of a compound with moments on an open d shell can be several times too narrow.", "r²SCAN+rVV10 can choose the wrong magnetic order, or give one to a crystal that really has none."], "caution": "Some of these results are doubtful; see the notes after them.", "structure": {"cell": {"a": 6.977, "c": 9.846}, "sites": [["Rb", "4d", 0, 0.5, 0.25], ["Tc", "2a", 0, 0, 0], ["Cl", "4e", 0, 0, 0.2398], ["Cl", "8h", 0.2393, 0.2393, 0]], "relaxed_in": "r²SCAN+rVV10", "starting_structure": "a calculated one from the Open Quantum Materials Database"}, "values": {"neel_temperature_K": null, "mean_field_temperature_K": 20, "curie_weiss_temperature_K": -58, "model_keeps_the_order": true, "magnon_bandwidth_meV": 6.7, "fastest_magnon_speed_km_per_s": 5.0, "slowest_magnon_speed_km_per_s": 0.4, "mean_spins_with_what_they_induce_μB": {"Tc": 3.0}, "chief_couplings": [{"pair": "Tc–Tc", "distance_Å": 6.97, "neighbours": 8, "spins": "opposed", "J_meV": -1.25}, {"pair": "Tc–Tc", "distance_Å": 6.97, "neighbours": 4, "spins": "parallel", "J_meV": -1.24}]}, "ground_state": {"method": "r²SCAN+rVV10", "program": "dft", "energy_above_hull_meV_per_atom": 0, "magnetic_order": "antiferromagnetic"}, "notes_on_the_results": {"notes": ["They are fitted to E = −Σ J e·e over pairs of unit vectors, so a positive J favours parallel spins. There are 2 couplings, out to 7.0 Å, which take in those of longer bonds. The fit misses the energies by 0.02 meV per spin, where those energies span 10 meV per spin.", "All of one atom's couplings add up to: Tc +5.06 meV. In such a sum each counts as positive where it favours this order. In the model, parallel spins lie 10 meV per spin above this order, with the structure held.", "In the model this order is stable against every small turn, so no spiral, canting or other order lies lower.", "In a classical Monte Carlo (UppASD) it orders at 7.2 K, against 20 K in mean field. In two directions or three the order has next to no stiffness against a slow twist, since its couplings are weak there, or cancel. The Monte Carlo's figure then rests on what little holds the order together, and on the shape of the sample that was simulated, so it isn't given as a value. Whether and where the real crystal orders would also depend on quantum fluctuations and on the anisotropy, which is left out.", "The remaining notes are on the crystal's structure and ground state.", "The crystal's structure is within 0.1 Å of space group Fm-3m.", "The crystal's relaxation began in space group I4/m with 9 atoms in the primitive cell, and ended within 0.03 Å of the higher symmetry of space group I4/mmm."]}, "run_times": {"this_property": ["r²SCAN+rVV10 single point, 2 runs (18 atoms, 36 k-points, spin-polarised): 11 to 13 s each on 4 vCPUs (AMD EPYC).", "r²SCAN+rVV10 single point, 8 runs (spin-polarised): from 6 s (18 atoms, 32 k-points) to 29 s (36 atoms, 12 k-points) on 16 vCPUs (Intel Xeon), summing to 1.9 min.", "UppASD, classical Heisenberg Monte Carlo temperature scan with the model's ground state and spin waves (2 spins and 12 couplings per cell, supercells of some thousands of spins): 20 s on 16 vCPUs (AMD EPYC).", "Together these used 38 vCPU-minutes."]}}